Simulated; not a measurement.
{"formula": "YTe2", "space_group": "Immm", "property": "electric field gradients and quadrupole couplings", "method": {"name": "r²SCAN+rVV10", "program": "our DFT code", "known_error": "In our tests on 74 crystals, 83 quadrupole couplings of various elements lay typically 10% from the measured ones, and within 25% four times in five, though small ones can be far off."}, "notes": ["The gradients are for atoms at rest. Vzz is the tensor's principal value of largest size. A site's number counts its element's sites in the structure's order.", "Spin–orbit coupling is left out, which can move the gradients at and beside Te. In our tests it moved some heavy elements' by next to nothing, and Bi's in Bi₂Se₃ by over half."], "caution": "Some of these results are doubtful; see the notes after them.", "structure": {"cell": {"a": 4.217, "b": 5.999, "c": 14.413}, "sites": [["Y", "4i", 0, 0, 0.3614], ["Te", "4g", 0, 0.2506, 0], ["Te", "4j", 0.5, 0, 0.2097]], "relaxed_in": "r²SCAN+rVV10", "starting_structure": "a calculated one from the Alexandria database"}, "values": {"sites": {"Y": {"Vzz_1e21_V_per_m2": -0.83, "asymmetry": 0.64}, "Te1": {"Vzz_1e21_V_per_m2": 57.0, "asymmetry": 0.11, "Vzz_axis": "along b (towards a neighbouring Te)"}, "Te2": {"Vzz_1e21_V_per_m2": 8.53, "asymmetry": 0.39, "Vzz_axis": "along b"}}}, "ground_state": {"method": "r²SCAN+rVV10", "program": "our DFT code", "energy_above_hull_meV_per_atom": 21, "magnetic_order": "none"}, "notes_on_the_results": {"notes": ["At Te1, a coarser mesh of k-points changes the gradient by 6%.", "At Te2, a coarser mesh of k-points changes the gradient by 15%.", "By Löwdin's projections, Te1's p orbital along the axis of Vzz holds 1.12 electrons, and the two across it 1.60 each on average; Te2's p orbital along the axis of Vzz holds 1.48 electrons, and the two across it 1.54 each on average. These counts move charge from anions to cations, so they compare only between sites with like neighbours, and to about 0.03 electron. In our tests such counts followed large changes of a gradient, but not always those of about 10%.", "At Y, a coarser mesh of k-points may change the gradient by up to a quarter, or by 0.04 × 10²¹ V/m² where it is small.", "The remaining notes are on the crystal's structure and ground state.", "Only estimates put some other structures of this formula higher, so one may still be lower. They rest on stored DFT results in our DFT code's r²SCAN and VASP's r²SCAN+rVV10, shifted by a fit to the scale of our DFT code's r²SCAN+rVV10. Only the shift depends on structures that a learned potential relaxed."]}, "run_times": {"this_property": ["Our DFT code, r²SCAN+rVV10 single point with electric field gradients, 2 runs (6 atoms): 11 s (1,125 k-points) and 20 s (2,560 k-points) on 16 vCPUs (AMD EPYC).", "Our DFT code, r²SCAN+rVV10 single point (6 atoms, 480 k-points): 29 s on 4 vCPUs (AMD EPYC).", "Together these used 10 vCPU-minutes."]}}